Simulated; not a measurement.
{"formula": "Ba3AuGa", "space_group": "C2/m", "property": "plasma frequency and Fermi velocity", "method": {"name": "r²SCAN", "program": "The DFT code and BoltzTraP2 26.3.1", "known_error": "In our tests on 28 metals, its plasma frequencies missed the measured ones by 13% in the median and were mostly too high, most of all in the magnets Fe and FeSn, at 1.7 and 2.6 times the measured."}, "notes": ["BoltzTraP2 interpolated the bands from 1031 irreducible k-points. The sums over the Fermi surface are at 300 K, without spin–orbit coupling. The plasma frequency is Drude's, unscreened. All electrons are taken to have one mean free path λ, which isn't calculated. Correlations that make electrons heavier are left out.", "These are the figures of the magnetic order that is given, and can change much with that order."], "caution": "The crystal's structure or ground state is in some doubt; see the notes after the results.", "values": {"plasma_frequency_eV": 1.76, "rms_fermi_velocity_1e5_m_per_s": 2.36, "resistivity_times_mean_free_path_1e-16_ohm_m2": 41.0, "lowest_plasma_frequency_eV": 1.33, "highest_plasma_frequency_eV": 2.06, "resistivity_times_mean_free_path_along_best_axis_1e-16_ohm_m2": 29.7, "resistivity_times_mean_free_path_along_worst_axis_1e-16_ohm_m2": 68.3, "spin_polarisation_of_current_percent": -2}, "structure": {"cell": {"a": 19.775, "b": 4.348, "c": 10.096, "beta": 100.38}, "sites": [["Ba", "4i", 0.0597, 0, 0.3604], ["Ba", "4i", 0.2153, 0, 0.6927], ["Ba", "4i", 0.4012, 0, 0.0483], ["Au", "4i", 0.427, 0, 0.3872], ["Ga", "4i", 0.2291, 0, 0.0439]], "relaxed_in": "r²SCAN", "starting_structure": "a calculated one from the Alexandria database"}, "ground_state": {"method": "r²SCAN", "program": "dft", "energy_above_hull_meV_per_atom": 60, "magnetic_order": "ferromagnetic", "kind_of_order_is_decided_in_this_method": false}, "notes_on_the_results": {"notes": ["The plasma frequency is 2.06 eV along b, 1.80 along a and 1.33 normal to the ab plane, with a root mean square of 1.76.", "The resistivity times λ is 29.7 × 10⁻¹⁶ Ω m² along b, 40.2 at 4° from a and 68.3 at 4° from the normal to the ab plane, with a harmonic mean of 41.0.", "The mean plasma frequency is 1.23 eV for the majority spin and 1.26 eV for the minority spin, which add in squares. In these sums the two spins have 0.49 and 0.42 states per eV and atom, with root-mean-square velocities of 2.25 and 2.48 × 10⁵ m/s. With one relaxation time, the current's spin polarisation is 2%, in favour of the minority spin.", "The remaining notes are on the crystal's structure and ground state.", "The magnetic order is undecided, since a rougher run with opposed spins, which are slight within the atomic spheres, ended near or below parallel spins and wasn't followed up. DFT often gives a metal weak moments that the real one lacks, so this one's may not be real."]}, "run_times": {"this_property": ["r²SCAN single point with band energies, 8 runs (10 atoms, 240 k-points, spin-polarised): from 53 s (bands at 60 k-points) to 1.7 min (bands at 320 k-points) on 16 vCPUs, summing to 10 min.", "BoltzTraP2, band interpolation and Boltzmann transport, 4 runs (10 atoms, 15 bands): from 3 s (60 irreducible k-points) to 5 s (1,031 irreducible k-points) on 4 vCPUs (Intel Xeon), summing to 14 s.", "Together these used 2.7 vCPU-hours."]}}